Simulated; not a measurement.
{"formula": "BS2F3", "space_group": "C2/c", "property": "refractive index and optical absorption", "method": {"name": "r²SCAN+rVV10 by independent particles, moved to HSE06's gap, without excitons, local fields, phonons or spin–orbit coupling", "program": "dft", "known_error": "In our tests on 54 crystals with direct gaps over 1.2 eV, it missed the refractive index measured below the gap by 3% on average, while Abbe numbers were about a quarter too high, and absorption near the edge was often only half the measured."}, "notes": ["Local fields would lower the index and the absorption most for light polarised perpendicular to its chains.", "The onsets share the error of HSE06's gap. In our tests on 150 semiconductors to which it gave 1 to 4 eV, HSE06 missed the measured gap by 0.3 eV on average, and was up to about 1 eV too narrow in ionic ones.", "Coordinates of k are in the reciprocal axes of the conventional cell.", "The remaining notes are on the crystal's structure and ground state.", "The gap of a halide in r²SCAN+rVV10 is typically 25 to 35% too narrow, by our tests."], "caution": "The crystal's structure or ground state is in some doubt; see the notes after the results.", "structure": {"cell": {"a": 8.245, "b": 9.477, "c": 5.752, "beta": 104.52}, "sites": [["B", "4e", 0, 0.0995, 0.25], ["S", "8f", 0.0636, 0.4195, 0.9196], ["F", "4e", 0, 0.9595, 0.25], ["F", "8f", 0.1411, 0.1671, 0.332]], "relaxed_in": "r²SCAN+rVV10", "starting_structure": "a calculated one from the Alexandria database"}, "values": {"refractive_index_at_long_wavelengths": 1.79, "electronic_permittivity": 3.25, "refractive_index_at_589_nm": 1.87, "refractive_index_at_589_nm_by_polarisation": {"nearly perpendicular to the bc plane": 1.6, "along b": 1.7, "at 5° from c": 2.31}, "birefringence_at_long_wavelengths": 0.541, "birefringence_at_589_nm": 0.701, "abbe_number": 11, "onset_of_direct_absorption_at_1_per_μm_eV": 3.37, "onset_above_band_gap_eV": 0.0, "onset_of_direct_absorption_at_10_per_μm_eV": 3.43, "direct_absorption_at_589_nm_per_μm": 0, "efficiency_of_an_ideal_solar_cell_0.5_μm_thick_by_direct_absorption_percent": 1.9}, "ground_state": {"method": "r²SCAN+rVV10", "program": "dft", "energy_above_hull_meV_per_atom": 57, "magnetic_order": "none"}, "notes_on_the_results": {"notes": ["Every transition is moved up by 0.82 eV, which makes the least direct gap 3.37 eV, as in HSE06. That is also its band gap.", "The transition across r²SCAN+rVV10's least direct gap, at the zone-boundary point k = (0, 1, 0), is allowed: its Kane energy 2|p|²/m is 1.40 eV, as a mean over polarisations.", "Some polarisation reaches 1 per μm at 3.37 eV, and at 5.50 eV all of them do, a spread of 2.13 eV. The first polarisation lies at 6° from c and the last perpendicular to the bc plane, 87° apart. In between, the strongest absorption falls back to 0.84 per μm, at 5.30 eV.", "Up to 10 eV, the mean ε₂, smoothed by 0.1 eV, has peaks of 4.7 at 3.9 eV, 2.4 at 6.1 eV, 3.5 at 7.6 eV and 3.1 at 9.7 eV.", "The mean indices, the absorption, its onsets and the efficiency are from n and k averaged over the three principal polarisations, whose permittivities are the eigenvalues of the complex tensor. The electronic permittivity is the mean of those eigenvalues in the static limit, and so needn't be the mean index squared.", "The remaining notes are on the crystal's structure and ground state.", "The crystal's relaxation moved far from the starting structure."]}, "run_times": {"this_property": ["HSE06 single point with band energies (12 atoms, 48 k-points, bands at 2 k-points): 11 s on 16 vCPUs (AMD EPYC).", "r²SCAN+rVV10 single point with independent-particle optics (12 atoms, 80 k-points, 80 bands, k·p interpolation between the k-points): 39 s on 4 vCPUs (AMD EPYC).", "r²SCAN+rVV10 single point with independent-particle optics (12 atoms, 80 k-points, 1 k-point for the optics, 22 empty bands): 19 s on 4 vCPUs (AMD EPYC).", "Together these used 6.8 vCPU-minutes."]}}